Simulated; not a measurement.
{"formula": "BaPt(CN)4·4H2O", "space_group": "C2/c", "property": "orbital make-up of the electronic states", "method": {"name": "r²SCAN+rVV10, with Löwdin's projections of the states", "program": "our DFT code", "known_error": "In our tests on 61 crystals, our DFT code and VASP agreed within 0.05 eV on a centre and 1 point on a share nine times in ten, but another choice of orbitals often changes a share by 10 to 60% of itself, and typically moves a centre by 0.1 eV, or by 0.3 for an early metal's d and 0.7 for a metal's p."}, "notes": ["Our DFT code projects the states on free atoms' orbitals, made orthogonal by Löwdin's method, and our own script averages over energy, so counts and shares are approximate.", "A shell's centre is the mean energy of the middle 80% of its filled states, over all its element's atoms, and its marks are the means around their 10% and 90% points. Its count includes its share of the bonds, so a formally empty shell has one too.", "What a shell has below the lowest energy that is counted, as in the 2s bands of N, O and F, is left out, so its count can be short.", "Energies are from the valence-band top, and states are counted down to −12 eV, or −17 for Ba 5p. A shell may have gaps between its marks, so its centre is a mean and needn't be a level. Weight in a distant band can pull a mark far out, and the centre too.", "The shares of the highest filled and the lowest empty state are means over any states that are degenerate with them. Those within 0.3 eV can differ, since a flatter band nearby can outweigh that state.", "The rest of the states lies in shells that aren't named, such as most elements' outer s, or in no orbital, as between the atoms. Most metals' empty p shells aren't projected on, so their neighbours' counts and shares take in part of that weight.", "The empty d shell of Ba is projected on for the shares, and not for the counts.", "The d shell of Ba is wide enough to take in part of the neighbours' states, so its weight in the filled states can be too high.", "These states are calculated without spin–orbit coupling, which would split Ba 5p and Pt 5d.", "The remaining notes are on the crystal's structure and ground state.", "In our tests on compounds of Rh, Ir, Pd, Pt or Au with oxygen or a halogen, the gap in r²SCAN+rVV10 was typically 30 to 50% narrower than HSE06's, which may itself be too wide.", "With spin–orbit coupling a gap in r²SCAN+rVV10 is usually too narrow, so it needn't be nearer the real one than the gap without."], "values": {"filled_shells": {"Ba 5p": {"electrons_per_atom": 6.0, "centre_eV": -11.9, "lower_mark_eV": -11.9, "upper_mark_eV": -10.6}, "Pt 5d": {"electrons_per_atom": 8.5, "centre_eV": -3.98, "lower_mark_eV": -8.6, "upper_mark_eV": -1.9}, "C 2p": {"electrons_per_atom": 2.5, "centre_eV": -4.9, "lower_mark_eV": -8.6, "upper_mark_eV": -3.2}, "O 2p": {"electrons_per_atom": 5.0, "centre_eV": -5.72, "lower_mark_eV": -9.2, "upper_mark_eV": -3.2}, "N 2p": {"electrons_per_atom": 3.7, "centre_eV": -4.14, "lower_mark_eV": -6.2, "upper_mark_eV": -2.6}, "H 1s": {"electrons_per_atom": 0.4, "centre_eV": -8.63, "lower_mark_eV": -9.4, "upper_mark_eV": -5.9}}, "shares_within_0.3_eV_of_the_valence_band_top_percent": {"Pt 5d": 74, "C 2p": 5, "N 2p": 3, "the rest": 18}, "shares_within_0.3_eV_of_the_conduction_band_bottom_percent": {"N 2p": 38, "C 2p": 33, "Pt 5d": 3, "H 1s": 1, "Ba 5d": 1, "O 2p": 1, "the rest": 24}, "shares_of_the_highest_filled_state_percent": {"Pt 5d": 76, "C 2p": 5, "N 2p": 1, "the rest": 17}, "shares_of_the_lowest_empty_state_percent": {"N 2p": 39, "C 2p": 33, "H 1s": 1, "Ba 5d": 1, "O 2p": 1, "the rest": 24}}, "structure": {"cell": {"a": 12.199, "b": 13.808, "c": 6.329, "beta": 108.53}, "sites": [["Ba", "4e", 0, 0.3671, 0.25], ["Pt", "4a", 0, 0, 0], ["C", "8f", 0.0693, 0.1306, 0.0433], ["C", "8f", 0.1543, 0.0623, 0.5819], ["O", "8f", 0.097, 0.4531, 0.9442], ["O", "8f", 0.1383, 0.3107, 0.6825], ["N", "8f", 0.1066, 0.209, 0.0684], ["N", "8f", 0.2438, 0.1005, 0.6273], ["H", "8f", 0.1128, 0.406, 0.8405], ["H", "8f", 0.1256, 0.2605, 0.7803], ["H", "8f", 0.1716, 0.46, 0.0588], ["H", "8f", 0.2208, 0.3069, 0.7047]], "relaxed_in": "r²SCAN+rVV10", "starting_structure": "a calculated one from the Open Quantum Materials Database"}, "ground_state": {"method": "r²SCAN+rVV10", "program": "our DFT code", "energy_above_hull_meV_per_atom": 151, "magnetic_order": "none"}, "notes_on_the_results": {"notes": ["The highest energy at which Ba 5p holds most of the states is −11.80 eV, and the next band begins 1.65 eV above that."]}, "run_times": {"this_property": ["Our DFT code, r²SCAN+rVV10 single point with density of states, 2 runs (44 atoms, 36 k-points, 441-point k-mesh for the density of states): 73 to 80 s each on 16 vCPUs (AMD EPYC).", "Of these, the runs added for the analysis of the shells (methods run: r²SCAN+rVV10) used 19 vCPU-minutes.", "Of these, the runs added for the analysis of the band edges (methods run: r²SCAN+rVV10) used 21 vCPU-minutes.", "A calculation may also rest on runs that weren't added for it."]}}